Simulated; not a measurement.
{"formula": "Sc8CAs3Te4", "space_group": "R-3m", "property": "orbital make-up of the electronic states", "method": {"name": "r²SCAN, with Löwdin's projections of the states", "program": "our DFT code", "known_error": "In our tests on 61 crystals, our DFT code and VASP agreed within 0.05 eV on a centre and 1 point on a share nine times in ten, but another choice of orbitals often changes a share by 10 to 60% of itself, and typically moves a centre by 0.1 eV, or by 0.3 for an early metal's d and 0.7 for a metal's p."}, "notes": ["Our DFT code projects the states on free atoms' orbitals, made orthogonal by Löwdin's method, and our own script averages over energy, so counts and shares are approximate.", "A shell's centre is the mean energy of the middle 80% of its filled states, over all its element's atoms, and its marks are the means around their 10% and 90% points. Its count includes its share of the bonds, so a formally empty shell has one too.", "Energies are from the Fermi level, and states are counted down to −17 eV. A shell may have gaps between its marks, so its centre is a mean and needn't be a level. Weight in a distant band can pull a mark far out, and the centre too.", "Densities of states are of both spins, and are converged to about 5%, except beside narrow peaks and in dips. Those at the Fermi level are averaged over about 0.1 eV, so beside a steep edge they take in its tail.", "The rest of the states lies in shells that aren't named, such as most elements' outer s, or in no orbital, as between the atoms. Most metals' empty p shells aren't projected on, so their neighbours' counts and shares take in part of that weight.", "The d shell of Sc is wide enough to take in part of the neighbours' states, so its weight in the filled states and at the Fermi level can be too high.", "These states are calculated without spin–orbit coupling, which would split Te 5p."], "values": {"filled_shells": {"Sc 3d": {"electrons_per_atom": 1.8, "centre_eV": null, "lower_mark_eV": null, "upper_mark_eV": -0.4}, "C 2p": {"electrons_per_atom": 3.6, "centre_eV": -2.6, "lower_mark_eV": -3.9, "upper_mark_eV": -2.3}, "As 4s": {"electrons_per_atom": 1.6, "centre_eV": -11.45, "lower_mark_eV": -11.8, "upper_mark_eV": -10.7}, "As 4p": {"electrons_per_atom": 4.1, "centre_eV": -3.35, "lower_mark_eV": -5.0, "upper_mark_eV": -2.2}, "Te 5s": {"electrons_per_atom": 1.7, "centre_eV": -12.14, "lower_mark_eV": -13.0, "upper_mark_eV": -10.5}, "Te 5p": {"electrons_per_atom": 4.7, "centre_eV": -3.76, "lower_mark_eV": null, "upper_mark_eV": -1.9}}, "states_at_the_fermi_level_per_eV_per_atom": 0.45, "mean_states_per_eV_per_atom_in_ranges_from_the_fermi_level": {"−1.5 to 0 eV": 0.18, "−0.3 to 0 eV": 0.34, "0 to 0.3 eV": 0.49, "0 to 1.5 eV": 0.72}, "shares_at_the_fermi_level_percent": {"Sc 3d": 86, "Te 5p": 5, "As 4p": 3, "C 2p": 1, "the rest": 5}, "states_at_the_fermi_level_per_eV_per_atom_of_its_element": {"Sc 3d": 0.77, "C 2p": 0.048, "As 4s": 0.004, "As 4p": 0.063, "Te 5s": 0.005, "Te 5p": 0.082}}, "structure": {"cell": {"a": 7.8, "c": 19.876}, "sites": [["Sc", "6c", 0, 0, 0.262], ["Sc", "18h", 0.1509, 0.8491, 0.0664], ["C", "3a", 0, 0, 0], ["As", "9e", 0.5, 0, 0], ["Te", "3b", 0, 0, 0.5], ["Te", "9d", 0.5, 0, 0.5]], "relaxed_in": "r²SCAN", "starting_structure": "a calculated one from the Alexandria database"}, "ground_state": {"method": "r²SCAN", "program": "our DFT code", "energy_above_hull_meV_per_atom": 48, "magnetic_order": "none"}, "notes_on_the_results": {"notes": ["Part of Sc 3d lies far down, among the s bands, which pull its lower mark down to −7.7 eV, and can pull its centre too, which comes out at −2.88 eV, so neither is given as a value.", "Part of Te 5p lies far down, among the s bands, which pull its lower mark down to −5.4 eV, so that isn't given as a value.", "Within 1.5 eV of the Fermi level the density of states, per eV and atom and averaged over about 0.1 eV, is highest (1.36) at the upper end of that range. Within 1.5 eV of the Fermi level it is lowest (0.070) at −0.90 eV."]}, "run_times": {"this_property": ["Our DFT code, r²SCAN single point with density of states (16 atoms, 6×6×6 k-mesh, 11×11×11 k-mesh for the density of states): 45 s on 16 vCPUs (AMD EPYC)."]}}